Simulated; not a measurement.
{"title": "Si₂H₆(g) → Si₂H₅* + H*, at two neighbouring rebonded atoms at a step's foot (bare Si and bare Si) on Si(001)-2×1 with rebonded SB steps", "sort": "dissociative adsorption", "process": "epitaxy on Si from the vapour, or its doping, pretreatment or contamination", "equation": "Si₂H₆(g) → Si₂H₅* + H*", "surface": "Si(001)-2×1 with rebonded SB steps: a strip of the top layer, three dimers long, that repeats every eight surface spacings. The steps cross its dimer rows, and the lower terrace's first atoms are bonded to their edges. It is clean. The site is two neighbouring rebonded atoms at a step's foot (Si and Si), which are bare. In the equation, * marks a group on the surface.", "molecules": ["disilane"], "series": [{"series": "dissociative adsorption, as the face changes (reaction: Si₂H₆(g) → Si₂H₅* + H*; crystal: Si; cover of the other sites: none)", "what_changes": "the face", "here": "(001)-2×1 with rebonded SB steps, at two neighbouring rebonded atoms at a step's foot (bare Si and bare Si)"}, {"series": "dissociative adsorption, as the reaction changes (crystal: Si; face: (001)-2×1 with rebonded SB steps; cover of the other sites: none; at two neighbouring rebonded atoms at a step's foot (bare Si and bare Si))", "what_changes": "the reaction", "here": "Si₂H₆(g) → Si₂H₅* + H*"}, {"series": "dissociative adsorption, as the cover of the other sites changes (reaction: Si₂H₆(g) → Si₂H₅* + H*; crystal: Si; face: (001)-2×1 with rebonded SB steps; at two neighbouring rebonded atoms at a step's foot (bare Si and bare Si))", "what_changes": "the cover of the other sites", "here": "none"}, {"series": "dissociative adsorption, as the site changes (reaction: Si₂H₆(g) → Si₂H₅* + H*; crystal: Si; face: (001)-2×1 with rebonded SB steps; cover of the other sites: none)", "what_changes": "the site", "here": "at two neighbouring rebonded atoms at a step's foot (bare Si and bare Si)"}], "method": {"slab": "The slab has 7 atomic layers, and was built at the bulk's r²SCAN+rVV10 lattice constants. Its lowest two layers are held, as is the underside's ending of H. The top's reconstruction and cover were chosen, and weren't tested against others. For this record DFT relaxed all but the 128 held atoms of the slab's 268 (Si₂₀₄H₆₄), in a periodic cell of 15.37 by 30.75 Å at 90° (4.73 nm²) that is 25 Å high.", "dft": "Plane-wave PAW DFT in our DFT code, with a cutoff of 510 eV (around which the plane waves fade out), the single k-point (0.25, 0.25), Gaussian smearing of 0.02 eV and a dipole correction. Each gas is one molecule in a box, at the same cutoff. Structures were converged on r²SCAN+rVV10's own forces, to 0.03 eV/Å unless a doubt says otherwise, by our optimiser, in which a learned potential only chooses the next point. Each energy is then a single point with a search for lower electronic states, magnetic ones included. The values in HSE06-D3(BJ), rev-vdW-DF2 and RPBE are such single points on r²SCAN+rVV10's structures, and not those methods' own minima or saddles. RPBE has no dispersion term, so can put a state that dispersion binds, as it does a large adsorbed molecule, far too high.", "search": "Paths were searched with the potential PET-MAD (PET-MAD-S 1.6, learned from r²SCAN without spin), with D3(BJ) added. From 2 choices of reacting atoms it relaxed 112 poses with the bonds half made, tried to climb from 22 of them to saddles, and drove the bonds from 10 other starts, and found 4 paths, repeats included. 4 of the lowest paths were then tried in DFT. The record gives one that runs downhill from the gas if there is one, and otherwise the lowest, preferring those without side reactions. Each saddle has a negative curvature in DFT, and was followed down on both sides. A lower path, or another reaction altogether, may exist. Any barrier between the gas and the path's start wasn't searched for in DFT.", "zero_point_terms": "They are harmonic, from the vibrations of 15 atoms at and around the reacting bonds, with all the others held. Each is for r²SCAN+rVV10's own states, and needn't suit a method whose value is between others.", "warnings": "The optimiser's points go through the program's interface for dynamics, which can warn of a trajectory's energy whenever the search jumps to an unrelated structure. A real change of electronic state at a given structure shows against its single point, and is then listed as a doubt."}, "known_errors": ["This sort of step missed our check against measurements. Against 3 measured activation energies of hydrides' and HCl's sticking on Si(001) and Ge(001), with zero-point terms added and the lowest of our mechanisms for each, r²SCAN+rVV10 was off by 0.33 eV on average (98% of their mean size), and too low in each. On the same structures the error was 0.26 eV (77%) in HSE06-D3(BJ), 0.21 eV (62%) in rev-vdW-DF2, 0.19 eV (57%) in RPBE. An apparent activation energy of sticking is only a rough measure of the saddle's energy from the gas.", "In 94 random steps of this kind, a second search with two to four times the tries found a path more than 0.1 eV lower, or one with no barrier, in 6, where barriers averaged 1.0 eV. Six slower ones hadn't ended, and neither search can find a mechanism that wasn't among its routes.", "On our structures, mostly of non-metals, VASP's single points repeated 133 of r²SCAN+rVV10's barriers to 0.008 eV on average (1% of their mean size), and 159 reaction energies to 0.012 eV (1%). A finer k-mesh moved such values by under 0.01 eV on average (under 1%), and by 0.17 eV at most.", "Energies are electronic ones, extrapolated to no smearing, with no zero-point, thermal or entropy terms and no spin–orbit coupling. They hold for this slab and coverage, and the slab's size wasn't varied for this case."], "doubts": ["Some of these results are doubtful; see the notes after them."], "reacting_bonds": {"site_and_mechanism": "Si₂H₅ goes to a surface Si atom and H to the other", "bonds_to_form": ["Si270–Si24", "H271–Si23"], "bonds_to_break": ["Si270–H271"]}, "outcome": "One saddle was found on the path.", "values": [{"quantity": "barrier", "definition": "The energy of the saddle less that of the adsorbed complex. The path itself starts 0.07 eV above the latter, and no barrier between those two was calculated.", "eV": {"r²SCAN+rVV10": 0.18, "HSE06-D3(BJ)": 0.23, "rev-vdW-DF2": 0.21, "RPBE": 0.18}, "agreement": "The slab's 3 methods with dispersion span 0.05 eV, or 28% of r²SCAN+rVV10's value.", "zero_point_term_to_add_eV": {"r²SCAN+rVV10": -0.04}}, {"quantity": "saddle's energy from the gas", "definition": "The energy of the saddle less that of the reactants apart. It's negative where the saddle lies below the gas's level.", "eV": {"r²SCAN+rVV10": -0.53, "HSE06-D3(BJ)": -0.71, "rev-vdW-DF2": -0.46, "RPBE": 0.23}, "agreement": "The slab's 3 methods with dispersion agree on the sign, and span 0.25 eV, or 47% of r²SCAN+rVV10's value. RPBE, without dispersion, has the opposite sign to r²SCAN+rVV10.", "zero_point_term_to_add_eV": {"r²SCAN+rVV10": -0.02}}, {"quantity": "reverse barrier", "definition": "The energy of the saddle less that of the path's end.", "eV": {"r²SCAN+rVV10": 2.03, "HSE06-D3(BJ)": 1.99, "rev-vdW-DF2": 1.81, "RPBE": 1.93}, "agreement": "The slab's 3 methods with dispersion span 0.22 eV, or 11% of r²SCAN+rVV10's value.", "zero_point_term_to_add_eV": {"r²SCAN+rVV10": -0.07}}, {"quantity": "largest rise", "definition": "Each method's own largest rise from one state to a later one, between the reactants and the products, among the states that it calculated. In r²SCAN+rVV10 it's from the adsorbed complex to the saddle.", "eV": {"r²SCAN+rVV10": 0.18, "HSE06-D3(BJ)": 0.23, "rev-vdW-DF2": 0.21, "RPBE": 0.23}, "agreement": "The slab's 3 methods with dispersion span 0.05 eV, or 28% of r²SCAN+rVV10's value.", "zero_point_term_to_add_eV": {"r²SCAN+rVV10": -0.04}}, {"quantity": "adsorption energy", "definition": "The energy of the adsorbed complex less that of the reactants apart. It's negative where the gas binds, before it reacts. Only places near the reacting sites were searched.", "eV": {"r²SCAN+rVV10": -0.71, "HSE06-D3(BJ)": -0.94, "rev-vdW-DF2": -0.68, "RPBE": 0.05}, "agreement": "The slab's 3 methods with dispersion agree on the sign, and span 0.26 eV, or 37% of r²SCAN+rVV10's value. RPBE, without dispersion, has the opposite sign to r²SCAN+rVV10.", "zero_point_term_to_add_eV": {"r²SCAN+rVV10": 0.02}}, {"quantity": "reaction energy", "definition": "The energy of the path's end less that of the reactants apart. It's negative where the step releases energy. The product is the minimum in which this path ends, and may not be the lowest.", "eV": {"r²SCAN+rVV10": -2.56, "HSE06-D3(BJ)": -2.69, "rev-vdW-DF2": -2.27, "RPBE": -1.71}, "agreement": "The slab's 3 methods with dispersion agree on the sign, and span 0.42 eV, or 16% of r²SCAN+rVV10's value. RPBE, without dispersion, has the same sign as r²SCAN+rVV10.", "zero_point_term_to_add_eV": {"r²SCAN+rVV10": 0.06}}, {"quantity": "reaction energy to the lowest product found", "definition": "The same equation's energy, to the lowest product of a separate search over sites and conformers, which a learned potential proposed and DFT relaxed. No path to that product was calculated. This case's series take this value. Its route or site, before it relaxed: Si₂H₅ goes to a surface Si atom and H to the other. In it Si23 is bonded to H271, Si55, Si54 and Si27; Si24 is bonded to Si270, Si56, Si55 and Si28; Si270 is bonded to H273, H272, Si24 and Si269; H271 is bonded to Si23. It's also held by Si21–H275.", "eV": {"r²SCAN+rVV10": -2.83, "HSE06-D3(BJ)": -3.03, "rev-vdW-DF2": -2.55, "RPBE": -1.89}, "agreement": "The slab's 3 methods with dispersion agree on the sign, and span 0.48 eV, or 17% of r²SCAN+rVV10's value. RPBE, without dispersion, has the same sign as r²SCAN+rVV10."}], "rate_constants": {"about": "log₁₀ of rates in s⁻¹ over one saddle at one site, by harmonic transition-state theory. Each takes its method's energies, and r²SCAN+rVV10's quantum vibrations of the atoms that the zero-point terms cover, with those under 50 cm⁻¹ raised to that. The spread is that of the methods with dispersion. It isn't the whole error, since tunnelling, other paths, anharmonic motion and the other atoms' entropy are left out. None is given where a barrier is too low for the theory, or from a molecule that the method binds by under 3kT. They haven't been checked against measurements, and aren't rates of growth or etching.", "tables": [{"of": "From the gas over the saddle. It's for a free site and an ideal gas at 1 Torr, and holds while adsorbed molecules mostly desorb again. None is given where they would mostly fill the site.", "rates": [{"celsius": 400, "log10_per_second": {"r²SCAN+rVV10": null, "HSE06-D3(BJ)": null, "rev-vdW-DF2": 4.6, "RPBE": -0.6}}, {"celsius": 600, "log10_per_second": {"r²SCAN+rVV10": 4.3, "HSE06-D3(BJ)": null, "rev-vdW-DF2": 3.9, "RPBE": 0.0}}, {"celsius": 800, "log10_per_second": {"r²SCAN+rVV10": 3.9, "HSE06-D3(BJ)": null, "rev-vdW-DF2": 3.6, "RPBE": 0.3}}, {"celsius": 1000, "log10_per_second": {"r²SCAN+rVV10": 3.6, "HSE06-D3(BJ)": 4.3, "rev-vdW-DF2": 3.3, "RPBE": 0.6}, "spread_in_decades": 1.0}]}, {"of": "From the adsorbed complex over the saddle. The molecule can desorb instead, so this doesn't rank gases by how readily they react.", "rates": [{"celsius": 400, "log10_per_second": {"r²SCAN+rVV10": 11.0, "HSE06-D3(BJ)": 10.6, "rev-vdW-DF2": 10.8, "RPBE": null}, "spread_in_decades": 0.4}, {"celsius": 600, "log10_per_second": {"r²SCAN+rVV10": 11.2, "HSE06-D3(BJ)": 11.0, "rev-vdW-DF2": 11.1, "RPBE": null}, "spread_in_decades": 0.2}, {"celsius": 800, "log10_per_second": {"r²SCAN+rVV10": 11.4, "HSE06-D3(BJ)": 11.2, "rev-vdW-DF2": 11.3, "RPBE": null}, "spread_in_decades": 0.2}, {"celsius": 1000, "log10_per_second": {"r²SCAN+rVV10": 11.5, "HSE06-D3(BJ)": 11.3, "rev-vdW-DF2": 11.4, "RPBE": null}, "spread_in_decades": 0.2}]}, {"of": "Backwards from the path's end over the saddle.", "rates": [{"celsius": 400, "log10_per_second": {"r²SCAN+rVV10": -2.1, "HSE06-D3(BJ)": -1.7, "rev-vdW-DF2": -0.3, "RPBE": -1.3}, "spread_in_decades": 1.8}, {"celsius": 600, "log10_per_second": {"r²SCAN+rVV10": 1.4, "HSE06-D3(BJ)": 1.6, "rev-vdW-DF2": 2.7, "RPBE": 1.9}, "spread_in_decades": 1.3}, {"celsius": 800, "log10_per_second": {"r²SCAN+rVV10": 3.5, "HSE06-D3(BJ)": 3.7, "rev-vdW-DF2": 4.6, "RPBE": 4.0}, "spread_in_decades": 1.1}, {"celsius": 1000, "log10_per_second": {"r²SCAN+rVV10": 5.0, "HSE06-D3(BJ)": 5.2, "rev-vdW-DF2": 5.9, "RPBE": 5.4}, "spread_in_decades": 0.9}]}]}, "notes": ["HSE06-D3(BJ)'s values are less sure, since the program warned of the surface before the step, the saddle, the path's end and the adsorbed complex (dispersion reference change).", "In rev-vdW-DF2 the atoms' moments differ much from r²SCAN+rVV10's in the path's end.", "In RPBE the atoms' moments differ much from r²SCAN+rVV10's in the path's end."], "states": {"about": "All of these are r²SCAN+rVV10's, unless a key names another method. An atom's number is its place in the cell, and a bonded neighbour is any atom within about 1.3 times the sum of the covalent radii, which at a saddle can be a mere contact. Energies count from the surface before the step, with any arriving gas far away. An imaginary wavenumber is from DFT's curvature along a direction that the optimiser's model gave, so its size is a lower limit. Stiff vibrations are the harmonic ones above 1300 cm⁻¹, of the atoms around the reacting bonds alone. Bader's charges are left out where their basins were doubtful, and on a slab with covalent bonds between like atoms, where their signs can mislead. Löwdin's are on another scale, and are too positive by the electrons that their orbitals miss, as their mean shows. Atoms' moments are Hirshfeld's. A slab's gap and edges are those of the whole thin slab at its k-points, surface states and underside included, so they aren't the material's own. Those points omit Γ, so they can overstate even the slab's gap, and serve only to compare states. Where a molecule has no bound empty level, its LUMO is a state of its box. The dipole is the whole cell's, and is positive where its positive end is on top.", "in_order": [{"state": "the surface before the step", "is": "a minimum", "bonded_neighbours_Å": {"Si23": "Si54 2.35, Si55 2.35, Si27 2.47", "Si24": "Si55 2.41, Si56 2.42, Si28 2.52"}, "loewdin_charges_e": {"Si23": 0.2, "Si24": -0.1, "mean of all atoms": 0.04}, "gap_eV": {"r²SCAN+rVV10": 0.39, "HSE06-D3(BJ)": 0.65}, "band_edges_from_the_vacuum_eV": {"r²SCAN+rVV10": {"highest_filled": -5.05, "lowest_empty": -4.66}, "HSE06-D3(BJ)": {"highest_filled": -5.15, "lowest_empty": -4.49}}, "dipole_e_Å": -0.39}, {"state": "the arriving gas", "is": "a molecule of Si₂H₆", "lengths_Å": {"Si270–H271": 1.48}, "stiff_vibrations_per_cm": [2209, 2214, 2215, 2216, 2224, 2225], "bonded_neighbours_Å": {"Si270": "H273 1.48, H272 1.48, H271 1.48, Si269 2.34", "H271": "Si270 1.48"}, "loewdin_charges_e": {"Si270": 0.4, "H271": -0.07, "mean of all atoms": 0.05}, "homo_lumo_gap_eV": {"r²SCAN+rVV10": 7.19, "HSE06-D3(BJ)": 7.45}}, {"state": "the adsorbed complex", "is": "a minimum off the path, the lowest that was found with the gas whole, which may lie at another site", "energy_eV": -0.71, "lengths_Å": {"Si270–H271": 1.58, "H271–Si24": 1.78, "Si270–Si24": 3.09}, "stiff_vibrations_per_cm": [1714, 2210, 2219, 2224, 2236, 2250], "bonded_neighbours_Å": {"Si24": "H271 1.78, Si55 2.37, Si56 2.38, Si28 2.50", "Si270": "H272 1.48, H273 1.48, H271 1.58, Si269 2.34", "H271": "Si270 1.58, Si24 1.78"}, "loewdin_charges_e": {"Si24": 0.23, "Si270": 0.5, "H271": -0.08, "mean of all atoms": 0.04}, "gap_eV": {"r²SCAN+rVV10": 0.35, "HSE06-D3(BJ)": 0.62}, "dipole_e_Å": -0.03, "other_bonds_since_the_reactants": "Si1–Si57, Si3–Si59 and Si24–H271 formed, and Si2–Si57 and Si4–Si59 parted"}, {"state": "the path's start", "is": "a minimum", "energy_eV": -0.63, "lengths_Å": {"Si270–Si24": 3.86, "H271–Si23": 1.75, "Si270–H271": 1.58}}, {"state": "the saddle", "is": "a saddle", "energy_eV": -0.53, "lengths_Å": {"Si270–Si24": 3.08, "H271–Si23": 1.75, "Si270–H271": 1.67}, "angles_deg": {"H271–Si270–Si24": 71, "Si270–H271–Si23": 172}, "imaginary_wavenumber_per_cm": 87, "stiff_vibrations_per_cm": [1447, 2146, 2178, 2196, 2211, 2226], "bonded_neighbours_Å": {"Si23": "H271 1.75, Si55 2.36, Si54 2.42, Si27 2.48", "Si24": "Si55 2.37, Si56 2.44, Si28 2.49", "Si270": "H273 1.48, H272 1.50, H271 1.67, Si269 2.32", "H271": "Si270 1.67, Si23 1.75"}, "loewdin_charges_e": {"Si23": 0.2, "Si24": -0.08, "Si270": 0.4, "H271": -0.1, "mean of all atoms": 0.04}, "gap_eV": {"r²SCAN+rVV10": 0.4, "HSE06-D3(BJ)": 0.67}, "dipole_e_Å": -0.22}, {"state": "the path's end", "is": "a minimum", "energy_eV": -2.56, "lengths_Å": {"Si270–Si24": 2.34, "H271–Si23": 1.49, "Si270–H271": 3.9}, "stiff_vibrations_per_cm": [2154, 2178, 2188, 2203, 2214, 2219], "bonded_neighbours_Å": {"Si23": "H271 1.49, Si55 2.39, Si54 2.40, Si27 2.50", "Si24": "Si270 2.34, Si55 2.38, Si56 2.40, Si28 2.47", "Si270": "H272 1.49, H273 1.49, Si269 2.33, Si24 2.34", "H271": "Si23 1.49"}, "loewdin_charges_e": {"Si23": 0.17, "Si24": 0.05, "Si270": 0.26, "H271": -0.05, "mean of all atoms": 0.04}, "moments_muB": {"cell": 0.0, "Si21": -0.32, "Si22": 0.26, "Si1": 0.14, "Si7": 0.13}, "gap_eV": {"r²SCAN+rVV10": 0.38, "HSE06-D3(BJ)": 0.63}, "dipole_e_Å": -0.21}]}, "structures": {"about": "Positions in Å of the reacting groups and the atoms that hold them, with the vacuum along +z. The slab is periodic in its plane, so two bonded atoms may be printed a cell apart. The minima and saddles are r²SCAN+rVV10's.", "the path's start": "Si23 7.69 10.67 13.43; Si24 11.47 10.44 14.01; Si27 7.73 13.16 13.56; Si28 11.47 12.92 13.61; Si54 5.65 9.83 12.54; Si55 9.70 9.82 12.50; Si56 13.33 9.81 12.57; Si269 9.66 7.88 16.08; Si270 8.48 9.88 16.38; H271 7.63 10.03 15.06; H272 7.37 9.86 17.37; H273 9.24 11.14 16.48; H274 11.02 8.00 16.66; H275 8.90 6.78 16.73; H276 9.70 7.63 14.62", "the saddle": "Si23 7.76 10.67 13.53; Si24 11.36 10.50 13.88; Si27 7.75 13.15 13.55; Si28 11.47 12.97 13.59; Si54 5.68 9.83 12.61; Si55 9.65 9.82 12.39; Si56 13.32 9.81 12.60; Si269 10.41 7.89 16.02; Si270 9.57 10.03 16.34; H271 8.60 10.40 15.03; H272 8.33 10.00 17.18; H273 10.41 11.10 16.92; H274 11.88 7.94 15.89; H275 9.99 6.88 17.04; H276 9.79 7.50 14.72", "the path's end": "Si23 7.68 10.57 13.72; Si24 11.50 10.57 13.73; Si27 7.75 13.07 13.58; Si28 11.48 13.02 13.54; Si54 5.72 9.85 12.55; Si55 9.59 9.81 12.51; Si56 13.43 9.82 12.52; Si269 11.42 7.88 16.53; Si270 11.50 10.15 16.03; H271 7.72 10.07 15.13; H272 10.33 10.88 16.60; H273 12.74 10.78 16.59; H274 12.64 7.24 15.98; H275 11.35 7.61 17.99; H276 10.22 7.30 15.86"}, "notes_on_the_results": {"doubts": ["Each slab's structure was made without spin, and wasn't made again where a single point found a lower state, to keep the steps buckled. ", "The program warned of the lowest product in HSE06-D3(BJ) (dispersion reference change).", "By the adsorbed complex, Si1–Si57 formed, and Si2–Si57 and Si4–Si59 parted too. The equation doesn't show that, and the energies include it.", "The single point of the path's end has a force of 0.23 eV/Å, where the run that made its structure had 0.03. That run had no spin, and the single point has moments."]}, "run_times": ["relaxations with the learned potential PET-MAD and D3(BJ) (268 atoms): 100 s on 8 vCPUs (AMD EPYC).", "r²SCAN+rVV10 relaxation in our DFT code, with the learned potential PET-MAD choosing the steps, 12 runs (268 to 276 atoms): 208 to 990 s each on 16 vCPUs (AMD EPYC, Intel Xeon).", "a run of our DFT code that needed more memory, 18 runs (268 to 276 atoms): 148 to 1,115 s each on 16 vCPUs (AMD EPYC, AMD EPYC 9755, Intel Xeon, Intel Xeon Platinum 8488C).", "r²SCAN+rVV10 single point in our DFT code, with a search for lower electronic states, 15 runs (268 to 276 atoms): 359 to 2,284 s each on 32 vCPUs (AMD EPYC, Intel Xeon).", "search for the step's paths with the learned potential PET-MAD and D3(BJ) (276 atoms): 9,172 s on 16 vCPUs (AMD EPYC).", "r²SCAN+rVV10 relaxation of a molecule in our DFT code, with the learned potential PET-MAD choosing the steps (8 atoms): 16 s on 8 vCPUs (AMD EPYC).", "r²SCAN+rVV10 single point of a molecule in our DFT code, with a search for lower electronic states (8 atoms): 25 s on 8 vCPUs (AMD EPYC).", "r²SCAN+rVV10 search for saddles and their ends in our DFT code, with the learned potential PET-MAD choosing the steps (276 atoms): 4,746 s on 16 vCPUs (AMD EPYC).", "search for the lowest product with the learned potential PET-MAD and D3(BJ) (276 atoms): 913 s on 16 vCPUs (AMD EPYC).", "rev-vdW-DF2 single point in our DFT code, with a search for lower electronic states, 2 runs (268 to 276 atoms): 178 to 370 s each on 32 vCPUs (AMD EPYC, Intel Xeon).", "RPBE single point in our DFT code, with a search for lower electronic states, 2 runs (268 to 276 atoms): 358 to 611 s each on 16 vCPUs (AMD EPYC, Intel Xeon).", "HSE06-D3(BJ) single point in our DFT code, with a search for lower electronic states (276 atoms): 75 s on one H100.", "rev-vdW-DF2 single point of a molecule in our DFT code, with a search for lower electronic states (8 atoms): 11 s on 8 vCPUs (AMD EPYC).", "RPBE single point of a molecule in our DFT code, with a search for lower electronic states (8 atoms): 6 s on 8 vCPUs (AMD EPYC).", "HSE06-D3(BJ) single point of a molecule in our DFT code, with a search for lower electronic states (8 atoms): 13 s on 8 vCPUs (AMD EPYC).", "HSE06-D3(BJ) single point in our DFT code, with a search for lower electronic states (268 atoms): 55 s on one H200.", "rev-vdW-DF2 single points on 3 structures in our DFT code, with a search for lower electronic states (276 atoms): 918 s on 32 vCPUs (Intel Xeon).", "RPBE single points on 3 structures in our DFT code, with a search for lower electronic states (276 atoms): 2,917 s on 16 vCPUs (Intel Xeon).", "HSE06-D3(BJ) single points on 3 structures in our DFT code, with a search for lower electronic states (276 atoms): 5,400 s on 32 vCPUs (AMD EPYC).", "r²SCAN+rVV10 force constants by finite differences in our DFT code, 4 runs (268 to 276 atoms): 1,181 to 3,659 s each on 16 vCPUs (AMD EPYC).", "r²SCAN+rVV10 force constants by finite differences in our DFT code (8 atoms): 80 s on 8 vCPUs (AMD EPYC)."]}